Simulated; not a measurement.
{"series": "Ag adatoms on faces of Ag", "what_changes": "the face", "about": "These values are gathered from the members' own records, and the series may have further members that aren't given here. A pair of members is compared in the methods that have both. The methods disagree on it if two put it in opposite orders, each by more than any stated margin, and it's otherwise too close to tell if one is within that margin. Signs are counted likewise. A percentage is null where the mean size is within the margin. Agreement between methods doesn't show that they're right.", "quantities": [{"quantity": "barrier for hopping, in the easiest direction, in eV", "methods_and_checks": ["Plane-wave PAW in the DFT code. Sites and paths were searched on a learned potential that was corrected to each member's first method, and were converged in every semilocal one, while any hybrid's values are single points. A barrier for hopping is the highest saddle on the lowest route that was found from the adatom's lowest site to a copy of it, less that site's energy. On flat faces, mostly of metals, r²SCAN+rVV10's barriers have a median error of 26% against 87 measurements, which misses our mark of 20%."], "members": [{"member": "Ag(100)", "r²SCAN+rVV10": 0.542, "PBEsol": 0.564, "RPBE": 0.398}, {"member": "Ag(110)", "r²SCAN+rVV10": 0.293, "PBEsol": 0.319, "RPBE": 0.235}, {"member": "Ag(111)", "r²SCAN+rVV10": 0.061, "PBEsol": 0.068, "RPBE": 0.053}], "agreement": {"margin": 0.02, "all methods": {"on_each_member's_sign": {"agree": 3, "disagree": 0}, "on_each_pair's_order": {"agree": 3, "disagree": 0}}, "PBEsol against r²SCAN+rVV10": {"on_each_member's_sign": {"agree": 3, "disagree": 0}, "on_each_pair's_order": {"agree": 3, "disagree": 0}, "mean_difference": 0.0183, "mean_absolute_difference_as_percent_of_the_mean_size": 6.1, "mean_absolute_difference_in_changes_between_members_as_percent_of_their_mean_size": 4.0}, "RPBE against r²SCAN+rVV10": {"on_each_member's_sign": {"agree": 3, "disagree": 0}, "on_each_pair's_order": {"agree": 3, "disagree": 0}, "mean_difference": -0.07, "mean_absolute_difference_as_percent_of_the_mean_size": 23.4, "mean_absolute_difference_in_changes_between_members_as_percent_of_their_mean_size": 28.3}}}, {"quantity": "barrier for exchange with a surface atom, in eV", "methods_and_checks": ["Plane-wave PAW in the DFT code. Sites and paths were searched on a learned potential that was corrected to each member's first method, and were converged in every semilocal one, while any hybrid's values are single points. In an exchange the adatom takes a surface atom's place, and that atom becomes the adatom. On flat faces, mostly of metals, r²SCAN+rVV10's barriers have a median error of 26% against 87 measurements, which misses our mark of 20%."], "members": [{"member": "Ag(100)", "r²SCAN+rVV10": 0.702, "PBEsol": 0.753, "RPBE": 0.532}, {"member": "Ag(110)", "r²SCAN+rVV10": 0.295, "PBEsol": 0.343, "RPBE": 0.249}], "agreement": {"margin": 0.02, "all methods": {"on_each_member's_sign": {"agree": 2, "disagree": 0}, "on_each_pair's_order": {"agree": 1, "disagree": 0}}, "PBEsol against r²SCAN+rVV10": {"on_each_member's_sign": {"agree": 2, "disagree": 0}, "on_each_pair's_order": {"agree": 1, "disagree": 0}, "mean_difference": 0.0495, "mean_absolute_difference_as_percent_of_the_mean_size": 9.9, "mean_absolute_difference_in_changes_between_members_as_percent_of_their_mean_size": 0.7}, "RPBE against r²SCAN+rVV10": {"on_each_member's_sign": {"agree": 2, "disagree": 0}, "on_each_pair's_order": {"agree": 1, "disagree": 0}, "mean_difference": -0.108, "mean_absolute_difference_as_percent_of_the_mean_size": 21.7, "mean_absolute_difference_in_changes_between_members_as_percent_of_their_mean_size": 30.5}}}, {"quantity": "adsorption energy, in eV", "methods_and_checks": ["Plane-wave PAW in the DFT code. Sites and paths were searched on a learned potential that was corrected to each member's first method, and were converged in every semilocal one, while any hybrid's values are single points. An adsorption energy is from the clean slab and the free atom, and is negative where the atom binds. Against 26 measured adsorption energies of metal atoms, nearly all on metals, r²SCAN+rVV10's median error is 26% (0.53 eV; always guessing the measured median gives 15%), and it binds too strongly in 21. That misses our mark of 10%."], "members": [{"member": "Ag(100)", "r²SCAN+rVV10": -2.579, "PBEsol": -2.518, "RPBE": -1.672}, {"member": "Ag(110)", "r²SCAN+rVV10": -2.9, "PBEsol": -2.824, "RPBE": -1.868}, {"member": "Ag(111)", "r²SCAN+rVV10": -2.398, "PBEsol": -2.339, "RPBE": -1.54}], "agreement": {"margin": 0.02, "all methods": {"on_each_member's_sign": {"agree": 3, "disagree": 0}, "on_each_pair's_order": {"agree": 3, "disagree": 0}}, "PBEsol against r²SCAN+rVV10": {"on_each_member's_sign": {"agree": 3, "disagree": 0}, "on_each_pair's_order": {"agree": 3, "disagree": 0}, "mean_difference": 0.0653, "mean_absolute_difference_as_percent_of_the_mean_size": 2.5, "mean_absolute_difference_in_changes_between_members_as_percent_of_their_mean_size": 3.4}, "RPBE against r²SCAN+rVV10": {"on_each_member's_sign": {"agree": 3, "disagree": 0}, "on_each_pair's_order": {"agree": 3, "disagree": 0}, "mean_difference": 0.932, "mean_absolute_difference_as_percent_of_the_mean_size": 35.5, "mean_absolute_difference_in_changes_between_members_as_percent_of_their_mean_size": 34.7}}}]}